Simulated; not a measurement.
{"formula": "La2Pd4GaSi3", "space_group": "P-4m2", "property": "surface energy and work function", "of": {"face": "(0 0 1)", "terminations": ["half a plane of La, with Si at 1.28 Å beneath it as cut", "half a plane of La, with Pd at 1.18 Å beneath it as cut"]}, "method": {"name": "r²SCAN on a slab", "program": "dft", "known_error": "In our r²SCAN tests, work functions were 0.2 eV too low on average and up to 0.7 (37 faces of 16 crystals), and five elements' mean surface energies within 21% of measurement; compounds' are untested."}, "notes": ["The surface stress is rough: in our test on one face of a metal, it went from 0.8 to 1.9 N/m with the mesh and the thickness.", "The cut leaves half of one plane on each side, and a face that ends in a whole plane can have very different values.", "The cut breaks 21.6 La–Pd (3.27 to 3.32 Å), 16.2 La–Si (3.29 to 3.30 Å), 5.4 La–Ga (3.29 Å) and 5.4 Pd–Si (2.46 Å) bonds per nm², for the two new faces together.", "The slab's two sides differ, so its energy and stress are their means, and any pair of numbers is in the order of the terminations.", "The slab is bare and stoichiometric. A learned potential (PET-OMat) chose its cut and starting positions, from which r²SCAN relaxed it, with its middle held. A reconstruction may have been missed, and no other thickness was tried."], "structure": {"cell": {"a": 4.308, "c": 10.036}, "sites": [["La", "2g", 0, 0.5, 0.2523], ["Pd", "1a", 0, 0, 0], ["Pd", "1b", 0.5, 0.5, 0], ["Pd", "2g", 0, 0.5, 0.6303], ["Ga", "1c", 0.5, 0.5, 0.5], ["Si", "1d", 0, 0, 0.5], ["Si", "2g", 0, 0.5, 0.875]], "relaxed_in": "r²SCAN", "starting_structure": "a calculated one from the Alexandria database", "slab": {"atoms": 40, "thickness_A": 20.1, "surface_cell": {"a": 6.09, "b": 6.09, "gamma": 90.0}}}, "values": {"mean_surface_energy_J_per_m2": 1.53, "work_function_eV": [2.01, 2.18], "mean_tensile_surface_stress_averaged_over_directions_N_per_m": 0.7, "outer_atoms_move_out_from_slab_middle_A": [{"La": -0.34}, {"La": -0.36}]}, "ground_state": {"method": "r²SCAN", "program": "dft", "energy_above_hull_meV_per_atom": 9, "magnetic_order": "none"}, "notes_on_the_results": {"notes": ["Another cut of this face gives 1.55 J/m², as the mean of its two sides."]}, "run_times": {"this_property": ["The learned potential PET-OMat, first guess at the structure, which DFT may not use (10 atoms): 8 s on 4 vCPUs (AMD EPYC).", "The learned potential PET-OMat, screening and relaxations of candidate slabs, 3 runs (at most 112 atoms): from 28 s (1 face) to 2.9 min (13 faces) on 16 vCPUs, summing to 4.3 min.", "r²SCAN relaxation in a fixed cell, 4 runs (cell with vacuum): from 35 s (20 atoms, 81 k-points, 5 steps) to 2.1 min (40 atoms, 24 k-points, 6 steps) on 16 vCPUs, summing to 4.5 min.", "r²SCAN single point, 8 runs: from 14 s (10 atoms, 1,183 k-points) to 76 s (40 atoms, 81 k-points, cell with vacuum) on 16 vCPUs, summing to 6.5 min.", "Together these used 4.1 vCPU-hours.", "These runs were for 4 cuts of its faces together."]}}